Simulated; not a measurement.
{"formula": "ZrB2", "space_group": "P6/mmm", "property": "relaxed structure and ground state", "method": {"name": "vdW-DF2", "program": "VASP 6.6.1", "in_general": "The crystal is relaxed with density functional theory in VASP, a plane-wave PAW code, using vdW-DF2, a nonlocal van der Waals functional, with spin. DFT starts from a learned potential's guess (PET-MAD or PET-OMat) where that lies near the starting structure, and from the starting structure too where the guess goes far. A few collinear magnetic orders are tried wherever a moment survives, and the relaxation keeps the starting symmetry unless such an order lowers it. All this is at 0 K, for perfectly ordered crystals, without zero-point energy, spin–orbit coupling or a Hubbard U. VASP gives the energies, forces and stresses, and our own optimiser moves the atoms and the cell, with the stress corrected for the finite cutoff."}, "structure": {"cell": {"a": 3.189, "c": 3.637}, "sites": [["Zr", "1a", 0, 0, 0], ["B", "2d", "1/3", "2/3", 0.5]], "relaxed_in": "vdW-DF2", "starting_structure": "a measured one from the Crystallography Open Database", "before_relaxation": {"space_group": "P6/mmm", "cell": {"a": 3.165, "c": 3.52}, "sites": [["Zr", "1a", 0, 0, 0], ["B", "2d", "1/3", "2/3", 0.5]]}}, "values": {"volume_Å3_per_atom": 10.68, "density_g_per_cm3": 5.85, "formation_energy_eV_per_atom": -0.832, "band_gap_eV": 0.0, "magnetic_order": "none"}, "measured": ["Measured at an unlisted temperature: a = 3.165 Å and c = 3.520 Å (Inorganic Materials (USSR) 8, 669, 1972; COD 1510856). The relaxed volume is 4.9% larger."], "notes_on_the_results": {"notes": ["Relaxed ZrB₂: space group P6/mmm, 3 atoms in the primitive cell, 10.68 Å³ per atom, 5.85 g/cm³", "Neighbours: Zr has 12 B at 2.59 Å and 8 Zr (6 at 3.19 and 2 at 3.64 Å). B has 3 B at 1.84 Å and 6 Zr at 2.59 Å.", "Formation energy: −0.832 eV per atom, from hcp Zr (space group P6_3/mmc) and α-rhombohedral B (space group R-3m).", "Magnetism: no moments. No lower state came from starting with parallel spins.", "Band gap (vdW-DF2): none, so it is a metal. Its electrons could fill whole bands, but these overlap the next by at least 1.26 eV. The density of states at the Fermi level, averaged over about 0.1 eV, is 0.10 per eV per atom."]}, "run_times": {"this_calculation": ["VASP, vdW-DF2 single point, 3 runs (3 atoms, light settings): from 11 s (900 k-points) to 18 s (900 k-points, spin-polarised) on 16 vCPUs, summing to 43 s.", "The learned potential PET-OMat, finite-difference Hessian to precondition DFT's relaxation, 2 runs (3 atoms): 10 to 11 s each on 4 vCPUs (AMD EPYC).", "VASP, vdW-DF2 relaxation, 2 runs (3 atoms): 40 s (648 k-points, 4 steps) and 73 s (4,335 k-points, 3 steps) on 16 vCPUs.", "VASP, vdW-DF2 single point with band energies (3 atoms, 1,584 k-points, bands at 288 k-points): 27 s on 16 vCPUs (Intel Xeon).", "Together these used 50 vCPU-minutes."]}}